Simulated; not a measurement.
{"material": "amorphous Ti₀.₈Tb₀.₂O₁.₃₈N₀.₃₅ on 4H-SiC", "family": "amorphous insulators on GaN and silicon carbide", "design": {"channel": "4H-SiC", "host": "Ti", "guest": "Tb", "share": 0.2, "nitrogen": 0.2}, "what": "one cell of amorphous Ti₀.₈Tb₀.₂O₁.₃₈N₀.₃₅", "formula": "Tb8Ti32N14O55", "method": "Quenched from the melt with the learned potential PET-MAD, which also gave the vibrations, and relaxed with its cell in r²SCAN (our DFT code). The gap with vibrations is from one snapshot, so its difference from the gap at rest is noisy. A gap is at Γ. It passes over one filled level for every 20 anions, and up to as many empty ones that are spread over fewer than ten atoms. The optical permittivity is from r²SCAN in VASP.", "check_against_measurements": {"summary": "Barriers for holes were compared with 18 photoemission values from three groups, mostly of simple oxides on GaN. A change of insulator within one group's values was 0.63 eV off, against 1.03 eV for predicting no change, but among the metal oxides alone it was hardly better than predicting no change. Barriers for electrons failed the same check (1.6 eV off, no better than no change), and oxynitrides, the interface's own dipole and the other properties are unchecked.", "properties": {"barrier for holes": {"bar": "missed, with an error in a change of 0.63 eV, where 0.5 was allowed and predicting no change gives 1.03", "least_change_taken_as_resolved": "0.65 eV"}}, "failed": {"barrier for electrons": "an error in a change of 1.63 eV, against a bar of 0.50 and 1.60 for predicting no change"}}, "known_limit": "Against 12 measured cases on GaN and SiC, ten of this method's conduction edges were within about 0.8 eV, as often high as low. MgO's was about 3 eV too low, and that of an oxide of Al and Ti 1.5 eV too high. So a change in the barrier for electrons between insulators was no better than predicting none. Where our DFT code holds a lanthanide's 4f shell in the core, it uses pslibrary's PAW files with an added f projector. That projector was set by agreement with VASP, so a repeat in VASP isn't wholly independent.", "caveats": ["The learned potential treated Tb as Y. DFT has Tb with its 4f shell in the core, so the edges leave out any 4f levels.", "By our own rule, a cell is partly crystallised if its cations' strongest Bragg peak is over half a perfect crystal's. Glassy ones have 0.15 to 0.4 of it, and some lie between.", "The hybrid's gaps of these glasses can miss those of real films by about 2 eV either way. Silica's is 9.9 eV against a measured 8.9 (Afanas'ev and Stesmans, 2000), and MgO's barriers on GaN are 2.3 eV for holes and 0.1 for electrons, against a measured 1.2 and 2.8 (Supardan and colleagues, 2019)."], "quench_ps": 14.1, "partly_crystallised": false, "gap_ev": {"r2scan": 2.563, "hse06": 3.51, "dielectric_dependent_pbe0": 3.704, "dielectric_dependent_pbe0_with_vibrations": 3.367}, "cations": {"Tb": {"anions_around": 7.25, "median_bond_angstrom": 2.362}, "Ti": {"anions_around": 5.594, "median_bond_angstrom": 1.956}}, "largest_force_left_ev_angstrom": 0.157, "structure_from_learned_potential": {"lattice_angstrom": [[11.029, 0.0, 0.0], [0.0, 11.029, 0.0], [0.0, 0.0, 11.029]], "sites_fractional": [["Tb", 0.7739, 0.5381, 0.0824], ["O", 0.1961, 0.8429, 0.6294], ["O", 0.7535, 0.9173, 0.1509], ["Ti", 0.1602, 0.2965, 0.5895], ["Ti", 0.6987, 0.2333, 0.5846], ["O", 0.0051, 0.868, 0.0968], ["N", 0.7609, 0.6662, 0.465], ["Ti", 0.44, 0.3901, 0.2811], ["Ti", 0.4017, 0.4736, 0.6113], ["O", 0.7133, 0.3551, 0.4748], ["O", 0.76, 0.4384, 0.9034], ["O", 0.318, 0.3979, 0.9651], ["N", 0.7216, 0.0747, 0.9121], ["Ti", 0.5053, 0.6029, 0.1662], ["N", 0.679, 0.9018, 0.62], ["Ti", 0.7367, 0.8419, 0.4768], ["O", 0.0101, 0.5627, 0.793], ["Ti", 0.1385, 0.2546, 0.2439], ["O", 0.3876, 0.1317, 0.3985], ["O", 0.1235, 0.4375, 0.2601], ["N", 0.55, 0.2513, 0.9305], ["O", 0.0957, 0.9884, 0.4511], ["N", 0.2596, 0.8857, 0.0821], ["Ti", 0.5947, 0.874, 0.1611], ["Ti", 0.1557, 0.8981, 0.7957], ["O", 0.5743, 0.5218, 0.6037], ["Ti", 0.9029, 0.6227, 0.5446], ["O", 0.1556, 0.2158, 0.4116], ["N", 0.1678, 0.604, 0.0577], ["O", 0.4153, 0.911, 0.542], ["N", 0.5495, 0.4457, 0.1183], ["Ti", 0.7281, 0.2722, 0.2571], ["Ti", 0.0219, 0.6974, 0.1249], ["Ti", 0.4141, 0.2171, 0.5431], ["Ti", 0.4878, 0.4072, 0.9651], ["Tb", 0.5426, 0.7256, 0.8981], ["Tb", 0.9448, 0.3753, 0.7499], ["O", 0.3547, 0.6943, 0.4724], ["O", 0.711, 0.309, 0.7337], ["O", 0.3758, 0.105, 0.0109], ["O", 0.4704, 0.0511, 0.7899], ["Tb", 0.9405, 0.13, 0.4407], ["O", 0.9079, 0.7633, 0.6632], ["O", 0.16, 0.7259, 0.2516], ["Ti", 0.4272, 0.8207, 0.3943], ["Tb", 0.8311, 0.9743, 0.729], ["O", 0.8248, 0.1356, 0.6074], ["O", 0.9102, 0.6585, 0.9964], ["O", 0.3144, 0.3081, 0.219], ["Tb", 0.197, 0.6138, 0.8546], ["Ti", 0.5287, 0.9627, 0.6501], ["O", 0.9586, 0.0833, 0.0625], ["Ti", 0.3498, 0.0135, 0.1493], ["O", 0.8828, 0.9237, 0.4785], ["N", 0.341, 0.539, 0.2301], ["Ti", 0.2829, 0.7224, 0.1415], ["O", 0.1246, 0.2817, 0.0721], ["O", 0.601, 0.8789, 0.3758], ["O", 0.6376, 0.6935, 0.1], ["O", 0.9377, 0.4244, 0.0978], ["Ti", 0.7222, 0.2488, 0.9139], ["Ti", 0.2305, 0.0557, 0.3819], ["O", 0.3149, 0.9185, 0.3277], ["O", 0.4508, 0.7673, 0.228], ["N", 0.9242, 0.6233, 0.2322], ["O", 0.2314, 0.4393, 0.5382], ["O", 0.4095, 0.3322, 0.6925], ["Ti", 0.8347, 0.974, 0.0208], ["Ti", 0.9095, 0.6968, 0.8327], ["N", 0.3306, 0.5973, 0.6987], ["O", 0.9649, 0.2494, 0.2617], ["O", 0.0258, 0.9689, 0.6964], ["O", 0.1464, 0.3241, 0.7568], ["O", 0.8523, 0.8683, 0.8958], ["Ti", 0.9462, 0.4685, 0.2807], ["O", 0.73, 0.6593, 0.8216], ["Ti", 0.2344, 0.4571, 0.118], ["Tb", 0.1806, 0.5865, 0.4007], ["O", 0.5569, 0.5472, 0.338], ["Ti", 0.3482, 0.7586, 0.6557], ["N", 0.7391, 0.1321, 0.3549], ["Ti", 0.5362, 0.0712, 0.9382], ["O", 0.4964, 0.8031, 0.7235], ["O", 0.2921, 0.7994, 0.8239], ["N", 0.1913, 0.082, 0.212], ["O", 0.435, 0.3675, 0.4551], ["Ti", 0.6638, 0.5189, 0.4577], ["O", 0.9789, 0.5023, 0.4462], ["O", 0.1601, 0.0339, 0.901], ["Ti", 0.9526, 0.2671, 0.0588], ["O", 0.775, 0.4361, 0.2745], ["O", 0.537, 0.5199, 0.8492], ["O", 0.9114, 0.2533, 0.8988], ["N", 0.5182, 0.0197, 0.2043], ["Ti", 0.6883, 0.5057, 0.7653], ["O", 0.9992, 0.2834, 0.5748], ["N", 0.5589, 0.131, 0.5573], ["Tb", 0.2887, 0.212, 0.8463], ["O", 0.051, 0.712, 0.4925], ["O", 0.8227, 0.5118, 0.6504], ["Ti", 0.113, 0.9886, 0.0665], ["O", 0.0674, 0.7772, 0.8581], ["O", 0.5476, 0.901, 0.9985], ["O", 0.5624, 0.2566, 0.276], ["Ti", 0.0382, 0.8648, 0.5564], ["O", 0.7667, 0.2529, 0.0925], ["O", 0.2706, 0.1619, 0.6213], ["Ti", 0.5727, 0.0946, 0.3525], ["O", 0.4085, 0.6499, 0.0252]]}, "structure_after_r2scan": {"lattice_angstrom": [[11.469, 0.174, -0.088], [0.174, 10.944, -0.127], [-0.088, -0.127, 10.388]], "sites_fractional": [["Tb", 0.7791, 0.5233, 0.0828], ["O", 0.1667, 0.7878, 0.6361], ["O", 0.7509, 0.8976, 0.1811], ["Ti", 0.1688, 0.3183, 0.6008], ["Ti", 0.6973, 0.2178, 0.5565], ["O", 0.9886, 0.8569, 0.1133], ["N", 0.7592, 0.6783, 0.4662], ["Ti", 0.4382, 0.3975, 0.2708], ["Ti", 0.4084, 0.5155, 0.6116], ["O", 0.6636, 0.3529, 0.4634], ["O", 0.7837, 0.4323, 0.8887], ["O", 0.3185, 0.38, 0.9562], ["N", 0.729, 0.0742, 0.9545], ["Ti", 0.5089, 0.6094, 0.16], ["N", 0.7082, 0.9456, 0.6587], ["Ti", 0.7605, 0.8511, 0.5153], ["O", 0.9714, 0.5753, 0.7241], ["Ti", 0.1666, 0.243, 0.2575], ["O", 0.397, 0.1243, 0.3969], ["O", 0.1329, 0.4343, 0.2589], ["N", 0.5585, 0.2426, 0.9425], ["O", 0.1073, 0.983, 0.4514], ["N", 0.2449, 0.8765, 0.0667], ["Ti", 0.6031, 0.8542, 0.1442], ["Ti", 0.1405, 0.8904, 0.8067], ["O", 0.572, 0.5472, 0.605], ["Ti", 0.9053, 0.6177, 0.549], ["O", 0.1939, 0.2118, 0.4252], ["N", 0.1686, 0.5878, 0.0226], ["O", 0.3493, 0.9329, 0.5368], ["N", 0.5379, 0.4422, 0.115], ["Ti", 0.7027, 0.288, 0.2822], ["Ti", 0.0212, 0.6852, 0.1175], ["Ti", 0.4169, 0.2449, 0.5622], ["Ti", 0.4824, 0.393, 0.951], ["Tb", 0.5381, 0.7149, 0.8539], ["Tb", 0.9224, 0.3539, 0.7261], ["O", 0.3601, 0.6837, 0.4807], ["O", 0.698, 0.304, 0.7262], ["O", 0.3734, 0.0918, 0.0026], ["O", 0.4988, 0.0403, 0.7915], ["Tb", 0.9498, 0.126, 0.4298], ["O", 0.8917, 0.7831, 0.6416], ["O", 0.1551, 0.7197, 0.2348], ["Ti", 0.4373, 0.8181, 0.4176], ["Tb", 0.8581, 0.0327, 0.7692], ["O", 0.8493, 0.1685, 0.6102], ["O", 0.909, 0.6406, 0.9818], ["O", 0.3161, 0.3068, 0.2081], ["Tb", 0.1622, 0.5725, 0.7911], ["Ti", 0.5536, 0.9723, 0.6383], ["O", 0.945, 0.0777, 0.1039], ["Ti", 0.3401, 0.994, 0.1427], ["O", 0.8859, 0.9331, 0.4584], ["N", 0.3351, 0.5464, 0.2081], ["Ti", 0.2692, 0.696, 0.1086], ["O", 0.1291, 0.2686, 0.053], ["O", 0.5809, 0.9167, 0.4459], ["O", 0.6406, 0.6758, 0.0851], ["O", 0.9477, 0.4113, 0.0921], ["Ti", 0.7217, 0.2454, 0.9357], ["Ti", 0.261, 0.0282, 0.4136], ["O", 0.3311, 0.8998, 0.3096], ["O", 0.5081, 0.7633, 0.2642], ["N", 0.9349, 0.6099, 0.2301], ["O", 0.2228, 0.4785, 0.5803], ["O", 0.4301, 0.3683, 0.6922], ["Ti", 0.8359, 0.9617, 0.0551], ["Ti", 0.884, 0.7104, 0.8277], ["N", 0.3547, 0.6287, 0.7376], ["O", 0.9956, 0.2526, 0.2675], ["O", 0.0311, 0.9703, 0.6952], ["O", 0.1239, 0.3573, 0.7718], ["O", 0.8598, 0.8715, 0.8998], ["Ti", 0.9572, 0.453, 0.2861], ["O", 0.7332, 0.6565, 0.7996], ["Ti", 0.2287, 0.4429, 0.1043], ["Tb", 0.1783, 0.5941, 0.3975], ["O", 0.5524, 0.5377, 0.337], ["Ti", 0.3313, 0.7862, 0.6621], ["N", 0.7333, 0.1461, 0.3696], ["Ti", 0.5402, 0.0649, 0.9549], ["O", 0.4997, 0.8096, 0.6627], ["O", 0.3008, 0.884, 0.8036], ["N", 0.1978, 0.0714, 0.2129], ["O", 0.4064, 0.3822, 0.4516], ["Ti", 0.6715, 0.5321, 0.4574], ["O", 0.9943, 0.4942, 0.4564], ["O", 0.1176, 0.0346, 0.921], ["Ti", 0.9656, 0.2519, 0.0621], ["O", 0.7886, 0.441, 0.2999], ["O", 0.5585, 0.5092, 0.8583], ["O", 0.9086, 0.2216, 0.8891], ["N", 0.519, 0.0043, 0.1888], ["Ti", 0.6881, 0.4811, 0.7504], ["O", 0.0248, 0.2764, 0.5611], ["N", 0.5517, 0.1448, 0.5629], ["Tb", 0.2421, 0.1974, 0.8838], ["O", 0.0271, 0.7128, 0.4659], ["O", 0.7975, 0.4863, 0.6069], ["Ti", 0.1036, 0.9712, 0.0882], ["O", 0.0728, 0.7578, 0.8601], ["O", 0.5719, 0.8835, 0.974], ["O", 0.5467, 0.2509, 0.2689], ["Ti", 0.029, 0.8626, 0.5433], ["O", 0.7651, 0.285, 0.1061], ["O", 0.2808, 0.1965, 0.6566], ["Ti", 0.554, 0.0886, 0.3442], ["O", 0.4189, 0.6824, 0.0255]]}, "run_times": ["r²SCAN and HSE06 on the channel's crystal in our DFT code (8 atoms): 8 s on 16 vCPUs (Intel Xeon).", "melt, quench and vibrations of the glass with PET-MAD, 6 runs (109 atoms): 2,028 to 2,793 s each on 4 vCPUs (AMD EPYC).", "r²SCAN relaxation of the glass in our DFT code, 6 runs (109 atoms): 340 to 1,293 s each on 16 vCPUs (Intel Xeon).", "levels of the glass in our DFT code, once with HSE06 and twice with dielectric-dependent PBE0, 6 runs (109 atoms): 410 to 664 s each on 16 vCPUs (Intel Xeon).", "melt and quench of the insulator on the channel with PET-MAD, 10 runs (277 atoms): 1,027 to 2,147 s each on 16 vCPUs (AMD EPYC).", "r²SCAN relaxation of the stack in our DFT code, 10 runs (373 atoms): 274 to 727 s each on 16 vCPUs (Intel Xeon)."]}